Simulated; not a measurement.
{"formula": "Y4ScIn2", "space_group": "R-3m", "property": "relaxed structure and formation energy", "method": {"name": "r²SCAN", "program": "dft", "known_error": "On alloys and other crystals with few anions or none in our tests, it missed measured formation enthalpies by 0.05 eV per atom and volumes by 1.5% on average. Its competing phases and elements may have used any of our builds. Put on one zero, their energies agreed within 0.13 meV per atom in nine of ten, but about one magnetic run in fifty ended in another state."}, "notes": ["A learned potential took the relaxation's first steps, and DFT finished it. No distortion of lower symmetry was looked for, except any that an order of spins or orbitals brings, so the crystal may be unstable against one.", "The hull is built from a list of measured and predicted phases of these elements, in the same method. Most of those were relaxed by a learned potential and then loosely by DFT, which in a few left the potential's cell as it was.", "In our tests the cohesive energies of 22 transition metals missed by 0.4 eV per atom on average, and a compound carries its elements' errors in proportion.", "The states at the Fermi level are averaged over about 0.1 eV.", "A label such as Y1 counts that element's sites, in the structure's order.", "The formation energy is relative to hcp Y (ferromagnetic in r²SCAN, unlike the real metal; the moments lower that metal by about 40 meV per Y atom), hcp Sc (ferromagnetic in r²SCAN, unlike the real metal; the moments lower that metal by about 40 meV per Sc atom) and tetragonal In.", "Our list of phases has no other structure of this formula, so none was compared.", "r²SCAN can give a metal moments that are too large, or that the real one lacks, and can choose the wrong order."], "values": {"formation_energy_eV_per_atom": -0.332, "energy_above_hull_meV_per_atom": 94, "cohesive_energy_eV_per_atom": 3.95, "band_gap_eV": 0.0, "states_at_fermi_level_per_eV_per_atom": 0.8, "unenhanced_sommerfeld_coefficient_mJ_per_K2_per_mol_of_atoms": 1.88, "density_g_per_cm3": 5.22, "volume_Å3_per_atom": 28.63, "magnetic_order": "ferromagnetic", "kind_of_order_is_decided_in_this_method": true, "net_moment_μB_per_formula_unit": 2.83, "dimensions_of_bonding": 3, "is_polar": false, "nearest_neighbours_Å": {"Y–In": 3.07, "Y–Sc": 3.28}, "neighbours": {"Y1": "4 In (1 at 3.22 and 3 at 3.46 Å), 1 Sc at 3.28 Å and 6 Y (3 at 3.47 and 3 at 3.52 Å)", "Y2": "4 In (3 at 3.07 and 1 at 3.24 Å), 3 Sc at 3.44 Å and 3 Y at 3.52 Å", "Sc": "8 Y (2 at 3.28 and 6 at 3.44 Å) and 6 In at 3.50 Å", "In": "8 Y at 3.07 to 3.46 Å and 3 Sc at 3.50 Å"}, "lowest_mixture_of_other_formulas": [{"formula": "Y2In", "space_group": "P6_3/mmc", "share_of_atoms": 0.714, "formation_energy_eV_per_atom": -0.495, "structure_is_from": "the Materials Project"}, {"formula": "Sc3In", "space_group": "P6_3/mmc", "share_of_atoms": 0.191, "formation_energy_eV_per_atom": -0.382, "structure_is_from": "the Materials Project"}, {"formula": "Y", "share_of_atoms": 0.095}], "energy_above_that_mixture_meV_per_atom": 94}, "structure": {"cell": {"a": 5.314, "c": 24.581}, "sites": [["Y", "6c", 0, 0, 0.1336], ["Y", "6c", 0, 0, 0.3968], ["Sc", "3a", 0, 0, 0], ["In", "6c", 0, 0, 0.2648]], "relaxed_in": "r²SCAN", "before_relaxation": {"source": "a calculated one from the Alexandria database", "space_group": "R-3m", "cell": {"a": 5.319, "c": 24.474}, "sites": [["Y", "6c", 0, 0, 0.1342], ["Y", "6c", 0, 0, 0.3988], ["Sc", "3a", 0, 0, 0], ["In", "6c", 0, 0, 0.2662]]}}, "run_times": {"relaxation_and_ground_state": ["The learned potential PET-MAD, first guess at the structure, which DFT may not use (7 atoms): 10 s on 4 vCPUs (AMD EPYC).", "r²SCAN single point, 5 runs (7 atoms): from 9 s (256 k-points, light settings) to 28 s (256 k-points, spin-polarised, light settings) on 4 vCPUs, summing to 82 s.", "r²SCAN single point, 7 runs (spin-polarised): from 8 s (14 atoms, 128 k-points, light settings) to 3.9 min (28 atoms, 256 k-points) on 16 vCPUs, summing to 6.4 min.", "r²SCAN relaxation, 3 runs (spin-polarised): from 22 s (7 atoms, 196 k-points, 6 steps) to 52 s (28 atoms, 54 k-points, 6 steps) on 16 vCPUs, summing to 1.7 min.", "r²SCAN single point, 3 runs (14 atoms, 128 k-points, spin-polarised, light settings): 23 s to 1.7 min each on 16 vCPUs (Intel Xeon), summing to 3.4 min.", "r²SCAN single point with band energies (7 atoms, 1,024 k-points, bands at 150 k-points, spin-polarised): 15 s on 16 vCPUs (AMD EPYC).", "Together these used 3.2 vCPU-hours."]}}